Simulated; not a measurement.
{"formula": "LiMnPO4", "space_group": "Pnma", "property": "lattice thermal conductivity", "of": {"temperature_K": 600}, "method": {"name": "the phonons' Boltzmann equation with three-phonon, four-phonon and isotope scattering but none by spins, and wave-like tunnelling between branches, on forces from r²SCAN+U", "program": "The DFT code, phono3py 4.13 and FourPhonon 1.3, with our own scripts for the force constants", "known_error": "In our tests near 300 K, some in PBEsol, crystals that were too anharmonic for this method or had imaginary modes came out at 0.3 to 4 times the measured value."}, "notes": ["The forces are those of the antiferromagnetic state that was calculated, at 0 K. Heat that the spins carry is left out, and so is their scattering of phonons. That scattering would lower the lattice's part, above all where the spins are disordered. In our test at 300 K, MnF₂, MnO and MnTe, and NiO and Fe₂O₃ with a U, came out at 0.7 to 1.4 times their measured conductivities, but Cr₂O₃ at 3.4 times.", "An element's sites are numbered in the order in which the structure lists them.", "Wavevectors q are in the reciprocal axes of the conventional cell.", "The remaining notes are on the crystal's structure and ground state.", "In our tests on oxides of divalent Mn or Ni, the gap in r²SCAN with a U was mostly too narrow, by up to 1.8 eV.", "r²SCAN+U can choose the wrong magnetic order, or give one to a crystal that really has none."], "caution": "Some of these results are doubtful; see the notes after them.", "values": {"conductivity_W_per_m_K": null}, "structure": {"cell": {"a": 10.44, "b": 6.105, "c": 4.728}, "sites": [["Li", "4a", 0, 0, 0], ["Mn", "4c", 0.2192, 0.25, 0.47], ["P", "4c", 0.4091, 0.25, 0.9087], ["O", "4c", 0.046, 0.25, 0.7141], ["O", "4c", 0.4054, 0.25, 0.2311], ["O", "8d", 0.1603, 0.549, 0.2762]], "relaxed_in": "r²SCAN+U (U = 1.7 eV on Mn)", "starting_structure": "a measured one from the Crystallography Open Database"}, "ground_state": {"method": "r²SCAN+U", "program": "dft", "energy_above_hull_meV_per_atom": 0, "magnetic_order": "antiferromagnetic"}, "notes_on_the_results": {"notes": ["The conductivity isn't settled, since at 600 K the calculated widths of its phonons are on average 26.0% of their frequencies, counting none as over 100%, and we trust this perturbation theory only up to 8%. Without four-phonon scattering, whose calculated rates are unsure once they are so high, the mean width would be 8.7%. The fitted force constants give no imaginary phonon.", "The solution itself came to 1.26 W/(m K), as a mean over directions. That and the figures below may be far off, and count as no values. In our tests, crystals that were too anharmonic mostly came out at 0.4 to 0.9 times their measured conductivities, but CuI at 4 times. The force constants were fitted to the forces in 50 randomly displaced supercells, with Born charges found by perturbation theory with PBEsol+U, on the crystal as relaxed in that, with a U of 3.9 eV on Mn.", "By direction, the solution came to 1.13 W/(m K) along a, 1.45 along b and 1.20 along c.", "The heat capacity is 3.40 MJ/(m³ K). In displacements as large as classical thermal motion's, the cubic forces are 20% of the harmonic ones. The strongest bonds set that figure, which says little of a loosely held atom. Over all the modes, most of which carry little heat, the phonons' widths are on average 26.0% of their frequencies, and would be 8.7% without four-phonon scattering. Four-phonon collisions make 33% of the scattering of those that carry the heat.", "Half of the heat is carried by phonons below 70 cm⁻¹, and nine tenths below 1039, in a spectrum that reaches 1160 and whose widest gap runs from 637 to 934. Half is carried by free paths of over 3.5 nm, in modes that hold 0.63% of the heat capacity. Half is carried by phonons that are faster than 3.2 km/s, and half by those that live longer than 0.91 ps. These medians follow whichever modes still carry the heat, so more scattering can raise them.", "By frequency, in steps of 200 cm⁻¹ from zero, the shares of the heat are 74, 5, 2, 1, 3 and 15%. By branch, counted from the lowest at each wavevector, the first 6 carry 20, 30, 13, 3, 4 and 1%, and the other 78 together 29%.", "These are the 8 modes with the largest shares of the heat on this mesh of 189 wavevectors, each with its number of equivalent wavevectors, its frequency, speed and lifetime, and their joint share: branch 2 at q = (0, 1/7, 1/9), ×4, 45 cm⁻¹, 4.0 km/s, 5.4 ps, 6.0%; branch 3 at q = (0, 1/7, 0), ×2, 54 cm⁻¹, 6.7 km/s, 3.5 ps, 5.9%; branch 2 at q = (0, 1/7, 0), ×2, 29 cm⁻¹, 3.6 km/s, 7.8 ps, 4.0%; branch 1 at q = (1/3, 1/7, 0), ×4, 45 cm⁻¹, 3.2 km/s, 4.0 ps, 3.6%; branch 2 at q = (1/3, 1/7, 1/9), ×8, 58 cm⁻¹, 3.5 km/s, 1.8 ps, 3.3%; branch 1 at q = (1/3, 0, 0), ×2, 37 cm⁻¹, 3.4 km/s, 4.4 ps, 2.9%; branch 2 at q = (1/3, 0, 1/9), ×4, 50 cm⁻¹, 3.5 km/s, 2.6 ps, 2.9%; branch 1 at q = (1/3, 1/7, 1/9), ×8, 52 cm⁻¹, 3.3 km/s, 1.6 ps, 2.4%. The modes nearest Γ also stand for the longer waves that the mesh misses, so their shares, and those of the lowest frequencies, depend on the mesh. The four-phonon rates are sampled at random, so the lifetime and share of a mode that is scattered mostly that way can be far off.", "It would be 44% higher without four-phonon scattering, the same with one isotope of each element, and the same by relaxation times. Tunnelling between modes gives 53% of it, or 0.66 W/(m K), which is left out of the shares of the heat above. Our own correction for the longest sound waves, which phono3py's mesh samples poorly, gives 8% of the conductivity. In grains of 100 nm, whose walls scatter every phonon, it is 1.21 W/(m K), or 96% as much. That includes 0.66 W/(m K) of tunnelling, which was calculated again with the walls' scattering added to the modes' widths. Of the heat in those grains, tunnelling aside, half is carried below 73 cm⁻¹ and nine tenths below 1040, and the lowest three branches carry 61%. With tunnelling, the conductivity within such a grain is 1.10 W/(m K) along a, 1.38 along b and 1.17 along c. Tunnelling isn't calculated again for the mean values without four-phonon scattering and with one isotope of each element, but is held at 0.66 W/(m K).", "By the fitted force constants, the lowest optical mode at Γ is 88 cm⁻¹, moving the atoms mostly along b, with 45% of its kinetic energy on O (21% on O3 and 13% on O2), 26% on P and 22% on Mn; and the lowest mode of the waves that double the cell, at q = (1/2, 0, 0), is 54 cm⁻¹, moving the atoms mostly along b, with 41% of its kinetic energy on O (21% on O3), 35% on Mn and 20% on P. A mode can be low because its atoms are heavy, so these shares needn't show which atom is held most loosely.", "At 600 K its phonons are strongly damped. Heat then also shifts their frequencies, which is left out, and can change the value by a third or more. The widths and the four-phonon share may be too high, and the conductivity too low, since the crystal has stiff bonds, with phonons up to 1160 cm⁻¹, and where such bonds swing, as in a molecular ion, this method can overstate four-phonon scattering.", "A separate calculation of its harmonic spectrum, by frozen waves, found no imaginary mode at its own wavevectors."]}, "run_times": {"this_property": ["Drawing of randomly displaced supercells: 2 s on 4 vCPUs (AMD EPYC).", "r²SCAN+U single point, 54 runs (spin-polarised): from 10 s (112 atoms, 3 k-points) to 43 s (140 atoms, 4 k-points) on 16 vCPUs (AMD EPYC), summing to 23 min.", "PBEsol+U single point (28 atoms, 36 k-points, spin-polarised): 28 s on 4 vCPUs (AMD EPYC).", "PBEsol+U single point (28 atoms, 126 k-points, spin-polarised): 12 s on 16 vCPUs (AMD EPYC).", "PBEsol+U relaxation (28 atoms, 36 k-points, spin-polarised, 6 steps): 27 s on 16 vCPUs (AMD EPYC).", "PBEsol+U single point with band energies, 3 runs (28 atoms, 126 k-points, spin-polarised): from 14 s (bands at 14 k-points) to 49 s (bands at 73 k-points) on 16 vCPUs, summing to 97 s.", "PBEsol+U DFPT permittivity and Born charges with their ground state (28 atoms, 36 k-points, further k-points of its own for the field's response, spin-polarised): 46 s on 16 vCPUs (AMD EPYC).", "phono3py and FourPhonon, phonon Boltzmann transport with three-phonon scattering and randomly sampled four-phonon processes, after a fit of force constants to given forces (28 atoms, 189 three-phonon q-points): 4.5 min on 16 vCPUs (AMD EPYC).", "Together these used 8.2 vCPU-hours."]}}